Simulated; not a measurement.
{"formula": "ZrO2", "space_group": "P2_1/c", "property": "point defect", "of": {"defect": "interstitial Zn"}, "method": {"name": "HSE06 supercell at one k-point, with the atoms relaxed from where r²SCAN left them after a search in PBEsol, and corrected for its size, with r²SCAN's changes of energy in a larger supercell of 144 atoms", "program": "VASP 6.6.1, with our DFT code for the band gap and the permittivities, and pydefect 0.10.1 for the correction", "known_error": "This sort of defect wasn't checked systematically, but donors' levels deeper than 0.1 eV were 0.3 eV from measured ones on average, and anion vacancies' 0.5 eV; those tests had no larger supercell and no relaxation in the hybrid. This method failed a later check on impurities of many sorts, though it would have passed without the cases in Ge. It missed 11 of 52 measured levels, and we allowed at most a fifth. With each missed one put at a band edge, it was off by 17% of the gap on average, and a guess of mid-gap by 24%. That leaves out 54 more, which it hadn't settled or hadn't been run for. Of the 33 in hosts other than Ge it missed 2, and was off by 9%, against that guess's 24%."}, "notes": ["Charges from +2 to 0 were calculated, in a supercell of 72 atoms whose images lie 9.6 Å apart. There, at one mean-value k-point, away from Γ, VASP relaxed 17 defect structures with PBEsol, and then, with r²SCAN, the best at each charge that the defect held. A relaxation stops, often at its first step in the second functional, once it is predicted to gain under 4 meV more in the first or 8 meV in the second, and that gain is counted. One that runs out of steps may have up to 50 meV left. The size correction (after Kumagai and Oba) uses a static permittivity of 17 to 23 by axis.", "Each charge's spin was chosen at a k-point that splits degenerate levels, and in PBEsol unless another came close there, so a higher one may be the true one. Only its likeliest places were calculated, so a lower one may have been missed. Only the nearest neighbours are listed, so longer bonds may be left out.", "The remaining notes are on the crystal's structure and ground state.", "The gap in r²SCAN is typically 20 to 30% too narrow, by our tests."], "caution": "Some of these results are doubtful; see the notes after them.", "values": {"host_band_gap_eV": 5.26, "stable_charges": [2, 0], "further_charges_may_be_stable": true, "transition_levels": [{"charges": "+2/0", "above_valence_band_eV": 4.21, "below_conduction_band_eV": 1.05}]}, "structure": {"cell": {"a": 5.154, "b": 5.225, "c": 5.332, "beta": 99.41}, "sites": [["Zr", "4e", 0.2239, 0.0422, 0.2903], ["O", "4e", 0.0503, 0.7427, 0.5222], ["O", "4e", 0.4313, 0.1674, 0.6551]], "relaxed_in": "r²SCAN", "starting_structure": "a measured one from the Crystallography Open Database"}, "ground_state": {"method": "r²SCAN", "program": "our DFT code", "energy_above_hull_meV_per_atom": 0, "magnetic_order": "none"}, "notes_on_the_results": {"notes": ["VASP then relaxed the perfect cell and three of the defect's structures in HSE06, on the same lattice. The perfect cell's atoms moved by up to 0.01 Å, which gained 0.03 eV, and the defect's structures were given the same moves beforehand. The valence-band top is the perfect cell's highest level, moved by r²SCAN's step from its k-point to the true top. The gap of 5.26 eV is HSE06's by our DFT code on r²SCAN's structure, plus the 0.05 eV by which relaxing widened it at the cell's k-point.", "With r²SCAN, VASP also relaxed the states that are stable or nearly so in a larger supercell, of 144 atoms whose images lie 12.5 Å apart, and corrected them likewise. That changed their energies by −0.03 eV at +2, −0.04 eV at +1 and −0.01 eV at 0. HSE06 wasn't run in that cell, and its energies at those charges are given the same changes.", "As the Fermi level rises through the gap, the defect's charge goes from +2 to 0. (+2/0) lies 4.21 eV above the valence-band top and 1.05 eV below the conduction-band bottom. It takes more than one electron at once (negative U), and there the charge +1 lies 0.31 eV higher. No negative state was found to be stable in the gap.", "Counting from the valence-band top, the study from r²SCAN's energies, in HSE06's gap of 5.21 eV on r²SCAN's structure, has (+2/0) at 4.09 eV.", "At a charge of +2, it has 5 O at 1.92 to 2.11 Å. At a charge of 0, it has 4 O at 1.92 to 2.29 Å.", "The defect's own relaxation in HSE06 gained 0.01 eV at +2, 0.01 eV at +1 and 0.01 eV at 0.", "The following capture's numbers are only for information, and aren't settled, since one of its two states isn't counted as stable. At a charge of 0 the defect can capture a hole from the valence-band top, which frees 3.90 eV. The atoms then move, by 2.0 amu^½ Å in mass-weighted distance, and give 1.04 eV to phonons, so the emission peaks at 2.86 eV. Of that relaxation, 0.33 eV is the correction for the cell's size, mostly for the ions' polarisation beyond it. The motion and its forces are only those within the cell. By the forces that set off that motion, the phonons' mean energy is 65 meV, and so the Huang–Rhys factor is 16. That makes the band 0.61 eV wide at half its height in the cold, and 0.66 eV at 300 K. The two states' parabolas cross 2.0 eV up, which is the classical barrier to capture without light. Any error in HSE06's gap passes into these energies. This capture is at the level (+1/0), 3.90 eV above the valence-band top and 1.36 eV below the conduction-band bottom. That isn't among the levels above, since the state at a charge of +1 misses being stable by 0.31 eV where it comes nearest. In that state, with one unpaired electron and 50% of the atoms' spin on one Zn and one Zr, it has 4 O at 1.91 to 2.25 Å.", "No run was made at a negative charge, since the search stops where PBEsol shows no level of the defect's own for more electrons, so such a state isn't ruled out.", "HSE06 often makes so wide a gap too narrow, by a few tenths of an eV or, in the widest, by over 2 eV, so levels may lie further from one edge or both than is given, and one just inside the true gap may be missed.", "The functionals r²SCAN, HSE06 and DD-RSH-CAM agree that this defect can turn positive (a donor level), and that it is stable at a charge of +2 and 0. A level counts here however deep it is, and needn't dope the crystal. Further charges may be stable in each. The one level that can be compared is (+2/0): r²SCAN, HSE06 and DD-RSH-CAM put it 79%, 80% and 79% of the way up their gaps, and differ by 1% of the gap. These results aren't independent: each hybrid starts from r²SCAN's structures and spins and tries no other charge, and r²SCAN takes HSE06's band edges.", "Across a series of dopants between the atoms in this crystal, r²SCAN, HSE06 and DD-RSH-CAM mostly agree on the trend of the levels that all three give as values. Among 5 dopants, 18 pairs of those levels have the same charges and lie at least 5% of the gap apart in some functional, and all three put 17 of these pairs in the same order. That leaves out any level that one of them doesn't settle, on which they may agree less. On whether a dopant can turn positive, negative, both or neither anywhere in the gap, they agree for 6 of the 6 whose stable charges all three give."]}, "run_times": {"this_property": ["Our DFT code, r²SCAN single point (12 atoms, 72 k-points): 8 s on 4 vCPUs (AMD EPYC).", "Our DFT code, HSE06 single point with band energies (12 atoms, 40 k-points, bands at 5 k-points): 29 s on 16 vCPUs (AMD EPYC).", "Our DFT code, r²SCAN single point with band energies (12 atoms, 126 k-points, bands at 4 k-points): 7 s on 4 vCPUs (AMD EPYC).", "Our DFT code, r²SCAN DFPT Γ-point phonons, permittivity and Born charges with their ground state (12 atoms, 72 k-points, further k-points of its own for the field's response): 28 s on 16 vCPUs (Intel Xeon).", "pydefect, finite-size charge corrections, 19 runs: 2 to 4 s each on 4 vCPUs (AMD EPYC), summing to 48 s.", "Its runs, timed or not, include those on the perfect crystal, and the semilocal search for the defect's structures."]}}